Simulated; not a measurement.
{"material": "NiAl(110) on W₅Si₃(101) (W₅Si₃ structure)", "family": "metal films on silicides and a germanide", "design": {"metal": "NiAl(110)", "substrate": "W5Si3(101)"}, "interface": "NiAl(110) on W₅Si₃(101) (W₅Si₃ structure)", "metal_structure": "caesium chloride", "model": "A clean film on a clean face, at 0 K. It is strained to a common cell with at least six of its atoms to a layer, and never to a smaller one or a multiple of that, even where the two lattices match, so it usually meets the face at many different sites. The work of adhesion is the work to part them, or twice the metal's surface energy if that is less. The contact angle follows from it by the Young–Dupré equation.", "method": "r²SCAN+rVV10 with PAW at 450 eV, in the DFT code. The learned potential PET-MAD searched for the face's reconstruction and the film's placing, and DFT relaxed the lowest that it found, with the ceramic's lower half held and the film's outer layers rigid. There is no dipole correction. Each material's crystal and surface energy, and an insulator's band edges, were calculated once beforehand, and aren't among this design's timed runs.", "check_against_measurements": {"summary": "No measurement of wetting was found for these crystals, so the values are unchecked. On insulating oxides and halides, the same method's changes were 0.73 J/m² off, against 0.84 for predicting none.", "properties": {}}, "warnings": ["The film is perfectly ordered, and none of its elements is let gather at a face. Its contact angle is only formal."], "work_of_adhesion_J_per_m2": 3.45, "work_to_part_J_per_m2": 3.45, "work_to_part_before_sides_relax_J_per_m2": 4.04, "work_to_part_by_PET_MAD_J_per_m2": 2.81, "given_back_as_sides_relax_J_per_m2": {"film": 0.33, "ceramic": 0.26}, "contact_angle_degrees": 43, "metal_surface_energy_J_per_m2": 2.0, "ceramic_surface_energy_mean_of_both_faces_J_per_m2": 2.68, "first_layer_above_highest_ceramic_atom_angstrom": 1.95, "first_layer_to_nearest_ceramic_atom": {"Al–W": {"least_angstrom": 2.59, "mean_angstrom": 2.75, "film_atoms": 9, "film_atoms_near_the_least": 9, "near_means_within_angstrom": 0.35}, "Al–Si": {"least_angstrom": 2.49, "mean_angstrom": 2.88, "film_atoms": 9, "film_atoms_near_the_least": 6, "near_means_within_angstrom": 0.35}, "Ni–W": {"least_angstrom": 2.49, "mean_angstrom": 2.67, "film_atoms": 9, "film_atoms_near_the_least": 8, "near_means_within_angstrom": 0.35}, "Ni–Si": {"least_angstrom": 2.32, "mean_angstrom": 2.74, "film_atoms": 9, "film_atoms_near_the_least": 6, "near_means_within_angstrom": 0.35}}, "in_the_top_angstrom_of_a_cell_of_the_bare_face": "4 W and 3 Si", "area_angstrom2": 103.6, "film_principal_strains": [0.0662, -0.0647], "angle_as_laid_between_film_shortest_in_plane_bond_and_face_shortest_repeat_degrees": 0.0, "k_mesh": [4, 2, 1], "crystals": ["W₅Si₃ is indexed in I4/mcm, with a = 9.601 Å, c = 4.930 Å, as DFT relaxed it. It started from the Materials Project's entry mp-31219, which PET-MAD relaxed first.", "NiAl is indexed in Pm-3m, with a = 2.857 Å, as DFT relaxed it. It started from the Crystallography Open Database's entry 9008802, which PET-MAD relaxed first."], "structure_relaxed_by_PET_MAD": {"cell_angstrom": [[7.222, 0.0, 0.0], [-1.683, 14.346, 0.0], [0.0, 0.0, 26.464]], "elements": ["W", "W", "Si", "Si", "W", "W", "Si", "Si", "W", "W", "W", "W", "Si", "Si", "W", "W", "W", "W", "Si", "Si", "W", "W", "Si", "Si", "W", "W", "W", "W", "Si", "Si", "W", "W", "W", "W", "Si", "Si", "W", "W", "Si", "Si", "W", "W", "W", "W", "Si", "Si", "W", "W", "W", "W", "Si", "Si", "W", "W", "Si", "Si", "W", "W", "W", "W", "Si", "Si", "W", "W", "Al", "Al", "Al", "Al", "Al", "Al", "Al", "Al", "Al", "Ni", "Ni", "Ni", "Ni", "Ni", "Ni", "Ni", "Ni", "Ni", "Al", "Al", "Al", "Al", "Al", "Al", "Al", "Al", "Al", "Ni", "Ni", "Ni", "Ni", "Ni", "Ni", "Ni", "Ni", "Ni", "Al", "Al", "Al", "Al", "Al", "Al", "Al", "Al", "Al", "Ni", "Ni", "Ni", "Ni", "Ni", "Ni", "Ni", "Ni", "Ni", "Al", "Al", "Al", "Al", "Al", "Al", "Al", "Al", "Al", "Ni", "Ni", "Ni", "Ni", "Ni", "Ni", "Ni", "Ni", "Ni"], "positions_angstrom": [[3.711, 0.291, 5.5], [2.869, 7.464, 5.5], [0.559, 3.776, 5.663], [-0.282, 10.949, 5.663], [6.443, 1.521, 5.99], [5.602, 8.694, 5.99], [4.192, 2.75, 5.598], [3.351, 9.923, 5.598], [0.414, 6.308, 5.789], [-0.427, 13.481, 5.789], [2.89, 4.861, 6.21], [2.048, 12.034, 6.21], [5.059, 6.233, 5.819], [4.217, 13.406, 5.819], [1.922, 1.857, 6.641], [1.081, 9.03, 6.641], [5.704, 4.172, 7.206], [4.862, 11.345, 7.206], [1.93, 6.823, 7.795], [1.088, 13.996, 7.795], [4.795, 1.151, 7.948], [3.953, 8.324, 7.948], [3.437, 3.334, 8.071], [2.595, 10.507, 8.071], [-0.639, 6.922, 8.001], [-1.481, 14.095, 8.001], [1.049, 4.452, 8.242], [0.208, 11.625, 8.242], [-0.186, 2.312, 8.461], [-1.028, 9.485, 8.461], [3.961, 5.775, 8.833], [3.12, 12.948, 8.833], [2.052, 1.667, 9.494], [1.203, 8.832, 9.495], [6.198, 5.155, 9.871], [5.365, 12.312, 9.87], [4.93, 2.98, 10.116], [4.077, 10.159, 10.145], [2.564, 4.076, 10.254], [1.726, 11.25, 10.271], [6.634, 0.511, 10.286], [5.838, 7.71, 10.322], [1.238, 6.268, 10.323], [0.398, 13.472, 10.347], [4.125, 0.643, 10.54], [3.286, 7.808, 10.489], [0.26, 3.294, 10.978], [-0.595, 10.44, 11.022], [4.081, 5.584, 11.509], [3.275, 12.755, 11.583], [1.049, 1.18, 12.154], [0.054, 8.499, 12.6], [3.107, 2.707, 12.309], [2.223, 9.908, 12.364], [1.724, 4.765, 12.678], [0.904, 12.027, 12.58], [5.687, 1.171, 12.647], [4.75, 8.282, 12.629], [-0.552, 5.985, 12.465], [-1.371, 13.098, 12.436], [5.505, 3.719, 12.641], [4.638, 10.881, 12.833], [3.261, 0.104, 12.858], [2.24, 7.242, 12.718], [3.64, 7.67, 14.97], [5.889, 9.4, 14.857], [3.168, 12.555, 14.469], [8.203, 10.898, 14.832], [5.314, 14.216, 14.808], [2.604, 17.271, 14.818], [7.561, 15.775, 14.855], [4.824, 18.952, 14.877], [8.612, 6.166, 14.927], [4.146, 5.414, 14.1], [6.151, 7.045, 14.81], [3.496, 10.112, 14.777], [8.396, 8.586, 14.812], [5.608, 11.79, 14.872], [2.835, 14.846, 15.025], [7.77, 13.268, 14.815], [4.97, 16.566, 14.926], [7.464, 18.131, 14.8], [5.076, 6.172, 16.847], [7.27, 7.8, 16.889], [4.498, 10.969, 16.882], [9.506, 9.404, 16.887], [6.702, 12.572, 16.913], [3.954, 15.75, 16.947], [8.886, 14.165, 16.931], [6.212, 17.362, 16.861], [8.434, 18.977, 16.837], [9.729, 7.015, 16.982], [4.773, 8.557, 16.894], [9.269, 11.808, 16.797], [7.028, 10.186, 16.837], [4.201, 13.352, 16.839], [8.686, 16.582, 16.893], [6.428, 14.97, 16.88], [3.709, 18.138, 16.891], [7.576, 5.396, 16.926], [3.67, 7.796, 18.944], [5.89, 9.39, 18.944], [3.108, 12.579, 18.944], [8.11, 10.984, 18.944], [5.329, 14.173, 18.944], [2.548, 17.361, 18.944], [7.55, 15.767, 18.944], [4.768, 18.955, 18.944], [8.672, 6.202, 18.944], [3.95, 5.405, 18.944], [6.17, 6.999, 18.944], [3.389, 10.187, 18.944], [8.391, 8.593, 18.944], [5.61, 11.782, 18.944], [2.828, 14.97, 18.944], [7.83, 13.376, 18.944], [5.049, 16.564, 18.944], [7.269, 18.158, 18.944], [5.06, 6.202, 20.964], [7.281, 7.796, 20.964], [4.499, 10.984, 20.964], [9.501, 9.39, 20.964], [6.72, 12.578, 20.964], [3.938, 15.767, 20.964], [8.94, 14.173, 20.964], [6.159, 17.361, 20.964], [8.379, 18.955, 20.964], [9.782, 6.999, 20.964], [4.78, 8.593, 20.964], [9.221, 11.782, 20.964], [7.0, 10.188, 20.964], [4.219, 13.376, 20.964], [8.66, 16.564, 20.964], [6.439, 14.97, 20.964], [3.658, 18.158, 20.964], [7.561, 5.405, 20.964]]}, "structure_relaxed_by_DFT": {"cell_angstrom": [[7.222, 0.0, 0.0], [-1.683, 14.346, 0.0], [0.0, 0.0, 26.464]], "elements": ["W", "W", "Si", "Si", "W", "W", "Si", "Si", "W", "W", "W", "W", "Si", "Si", "W", "W", "W", "W", "Si", "Si", "W", "W", "Si", "Si", "W", "W", "W", "W", "Si", "Si", "W", "W", "W", "W", "Si", "Si", "W", "W", "Si", "Si", "W", "W", "W", "W", "Si", "Si", "W", "W", "W", "W", "Si", "Si", "W", "W", "Si", "Si", "W", "W", "W", "W", "Si", "Si", "W", "W", "Al", "Al", "Al", "Al", "Al", "Al", "Al", "Al", "Al", "Ni", "Ni", "Ni", "Ni", "Ni", "Ni", "Ni", "Ni", "Ni", "Al", "Al", "Al", "Al", "Al", "Al", "Al", "Al", "Al", "Ni", "Ni", "Ni", "Ni", "Ni", "Ni", "Ni", "Ni", "Ni", "Al", "Al", "Al", "Al", "Al", "Al", "Al", "Al", "Al", "Ni", "Ni", "Ni", "Ni", "Ni", "Ni", "Ni", "Ni", "Ni", "Al", "Al", "Al", "Al", "Al", "Al", "Al", "Al", "Al", "Ni", "Ni", "Ni", "Ni", "Ni", "Ni", "Ni", "Ni", "Ni"], "positions_angstrom": [[3.711, 0.291, 5.5], [2.869, 7.464, 5.5], [0.559, 3.776, 5.663], [-0.282, 10.949, 5.663], [6.443, 1.521, 5.99], [5.602, 8.694, 5.99], [4.192, 2.75, 5.598], [3.351, 9.923, 5.598], [0.414, 6.308, 5.789], [-0.427, 13.481, 5.789], [2.89, 4.861, 6.21], [2.048, 12.034, 6.21], [5.059, 6.233, 5.819], [4.217, 13.406, 5.819], [1.922, 1.857, 6.641], [1.081, 9.03, 6.641], [5.704, 4.172, 7.206], [4.862, 11.345, 7.206], [1.93, 6.823, 7.795], [1.088, 13.996, 7.795], [4.795, 1.151, 7.948], [3.953, 8.324, 7.948], [3.437, 3.334, 8.071], [2.595, 10.507, 8.071], [-0.639, 6.922, 8.001], [-1.481, 14.095, 8.001], [1.049, 4.452, 8.242], [0.208, 11.625, 8.242], [-0.186, 2.312, 8.461], [-1.028, 9.485, 8.461], [3.961, 5.775, 8.833], [3.12, 12.948, 8.833], [2.062, 1.66, 9.492], [1.209, 8.824, 9.501], [6.194, 5.17, 9.878], [5.37, 12.331, 9.875], [4.952, 3.004, 10.11], [4.099, 10.189, 10.141], [2.574, 4.091, 10.267], [1.733, 11.259, 10.284], [6.645, 0.522, 10.315], [5.857, 7.716, 10.359], [1.241, 6.284, 10.321], [0.421, 13.488, 10.333], [4.14, 0.656, 10.531], [3.296, 7.82, 10.501], [0.288, 3.312, 10.996], [-0.566, 10.45, 11.04], [4.085, 5.593, 11.559], [3.284, 12.772, 11.606], [1.04, 1.19, 12.188], [0.043, 8.498, 12.639], [3.105, 2.704, 12.32], [2.193, 9.886, 12.366], [1.752, 4.768, 12.7], [0.929, 12.006, 12.604], [5.667, 1.186, 12.673], [4.732, 8.302, 12.636], [-0.514, 5.976, 12.45], [-1.329, 13.085, 12.432], [5.521, 3.726, 12.675], [4.646, 10.897, 12.835], [3.238, 0.077, 12.847], [2.254, 7.248, 12.745], [3.642, 7.641, 14.97], [5.908, 9.404, 14.844], [3.183, 12.552, 14.492], [8.246, 10.871, 14.82], [5.325, 14.222, 14.799], [2.619, 17.25, 14.836], [7.555, 15.766, 14.852], [4.814, 18.962, 14.883], [8.612, 6.148, 14.928], [4.002, 5.299, 14.173], [6.114, 7.036, 14.769], [3.525, 10.095, 14.747], [8.392, 8.563, 14.808], [5.622, 11.804, 14.866], [2.845, 14.851, 15.004], [7.778, 13.257, 14.812], [5.013, 16.574, 14.9], [7.475, 18.111, 14.783], [5.087, 6.156, 16.823], [7.262, 7.792, 16.862], [4.512, 10.955, 16.854], [9.518, 9.402, 16.862], [6.719, 12.561, 16.899], [3.973, 15.735, 16.914], [8.903, 14.16, 16.912], [6.231, 17.356, 16.841], [8.448, 18.976, 16.795], [9.709, 7.026, 16.981], [4.787, 8.544, 16.866], [9.269, 11.807, 16.779], [7.045, 10.182, 16.812], [4.219, 13.336, 16.826], [8.697, 16.57, 16.894], [6.437, 14.956, 16.876], [3.737, 18.116, 16.892], [7.591, 5.384, 16.934], [3.679, 7.791, 18.922], [5.9, 9.385, 18.922], [3.118, 12.574, 18.922], [8.12, 10.98, 18.922], [5.339, 14.168, 18.922], [2.557, 17.356, 18.922], [7.559, 15.762, 18.922], [4.778, 18.95, 18.922], [8.681, 6.197, 18.922], [3.96, 5.4, 18.922], [6.18, 6.994, 18.922], [3.399, 10.182, 18.922], [8.401, 8.588, 18.922], [5.619, 11.776, 18.922], [2.838, 14.965, 18.922], [7.84, 13.371, 18.922], [5.058, 16.559, 18.922], [7.279, 18.153, 18.922], [5.07, 6.197, 20.943], [7.291, 7.791, 20.943], [4.509, 10.98, 20.943], [9.511, 9.385, 20.943], [6.73, 12.574, 20.943], [3.948, 15.762, 20.943], [8.95, 14.168, 20.943], [6.169, 17.356, 20.943], [8.389, 18.95, 20.943], [9.792, 6.994, 20.943], [4.79, 8.588, 20.943], [9.23, 11.776, 20.943], [7.01, 10.182, 20.943], [4.229, 13.371, 20.943], [8.67, 16.559, 20.943], [6.449, 14.965, 20.943], [3.668, 18.153, 20.943], [7.571, 5.4, 20.943]]}, "run_times": ["search of a film's placings with PET-MAD (136 atoms): 138 s on 16 vCPUs (AMD EPYC).", "r²SCAN+rVV10 relaxation of a slab, 5 runs (64 to 136 atoms): 79 to 1,542 s each on 16 vCPUs (AMD EPYC, Intel Xeon)."]}